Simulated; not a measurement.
{"material": "Li2PtGa", "space_group": "F-43m (216)", "method": "Plane-wave PAW DFT in our DFT code, on a perfect, fully ordered crystal, which may really be disordered, or stable only at another pressure or temperature. The main method, r²SCAN, relaxed it at 0 K within its space group, and searched its primitive cell for a lower electronic or magnetic state. Its Fermi surface is in r²SCAN, PBEsol, LAK (the meta-GGA of Lebeda, Aschebrock and Kümmel), HSE06 and r²SCAN with spin–orbit coupling, all from that structure and any moments, with no further search. Spin–orbit coupling is left out unless it's named. The interpolated bands were cut into sheets at a row of energies, for a thermal mean at 295 K, and Chambers's formula was summed over the electrons' semiclassical orbits on them, without magnetic breakdown. Except in any section on phonons, the scattering isn't calculated. Every state is assumed to have either the same mean free path λ or the same relaxation time, whose size then cancels from the weak-field Hall coefficient.", "definitions": "The Hall tensor R is that of E = (R B) × J, and is negative for electrons. Its mean is a third of its trace. The Hall density is 1/|eR|, from that mean, and counts the carriers only for a single round pocket. ρλ is the resistivity times an equal path, and its mean is that of the mean conductivity. The Hall mobility is the size of the mean R over the mean resistivity, so in an anisotropic metal it mixes directions. It's left out where the anisotropy is extreme, or puts it above the mobility for every choice of axes. The ballistic conductance is per area of the named plane. x lies along a, y in the plane of a and b, and z at right angles to both.", "tests": "Our tests, as shares of a Hall tensor's largest component (or of 0.5e-10 m³/C, if that is more), for assumed scattering: in the main method, finer meshes and sheets moved about 4,000 metals' tensors at 0 K by a median 0.3%, about one in 100 by over 10%, and the worst by 56%. Our own sum over the triangles stands in for the orbits where the usual sheets failed, where ρλ differs over tenfold between directions, or where the tensors at 0 and 295 K lie very far apart. In PBEsol, VASP with BoltzTraP2 repeated 131 cells of up to 8 atoms within a median 2.5% for equal paths and 5% for equal times, though a tenth were over about 20% off, and the worst 73%. The finer settings moved the mean transverse magnetoresistance at 100 T nm by a median 0.3% of itself and up to 20%, where it's over 0.001%. HSE06's k-mesh is twice as coarse as the others', and neither it nor the phonons' meshes were tested.", "lab_check": "Our Hall coefficients missed their lab check, which was fixed beforehand for equal paths. In 15 nonmagnetic compounds at room temperature, two of them silicides and none an aluminide, the main method's differed from the measured ones by a median 59%, with one sign wrong, and 5 of 14 elements' signs were wrong too. For equal times the compounds' differed by 57%, with no sign wrong. With the phonons' own scattering they differed by 39%, with no sign wrong, in the 14 that gave a value. Most of the measurements are of films or were read off figures, and three doubtful ones were left out. Other studies of three of our worst misses, which we looked for only afterwards, differ from those used by up to tenfold and lie nearer to ours, so these figures may overstate our errors up to twofold.", "series": ["Crystals in F-43m with 1 Ga, 1+1 Li and 1 X in the primitive cell: Hall coefficients", "Crystals in F-43m with 1+1 Li, 1 Pt and 1 X in the primitive cell: Hall coefficients"], "doubts": ["Some of these results are doubtful; see the notes after them."], "with_the_phonons'_scattering": {"method": "The linearised Boltzmann equation was solved at 295 K, at each functional's own 0 K lattice and without spin–orbit coupling, with harmonic phonons and their couplings from density-functional perturbation theory. It leaves out thermal expansion, anharmonicity, defects and all other scattering. The mean free path is ρλ over the resistivity, averaged over three axes.", "by_method": {"r²SCAN": {"Hall_coefficient_1e-10_m3_C": 0.788, "resistivity_uohm_cm": 8.53, "mean_free_path_nm": 10.1, "Hall_mobility_cm2_V_s": 9.2, "cell_lengths_A": [6.013, 6.013, 6.013]}, "PBEsol": {"Hall_coefficient_1e-10_m3_C": 0.729, "resistivity_uohm_cm": 8.27, "mean_free_path_nm": 10.3, "Hall_mobility_cm2_V_s": 8.8, "cell_lengths_A": [5.989, 5.989, 5.989]}, "RPBE": {"Hall_coefficient_1e-10_m3_C": 0.798, "resistivity_uohm_cm": 9.74, "mean_free_path_nm": 9.26, "Hall_mobility_cm2_V_s": 8.2, "cell_lengths_A": [6.132, 6.132, 6.132]}}, "the_resistivity's_lab_check": "This method missed its lab check. At room temperature the main method differed from the measured phonon-limited resistivities of 10 compounds by a factor of 1.6 on average (7 too low). Studies of one compound can differ by 70%. It differed from 16 less certain values, most of which include defects' resistance, by a factor of 1.9 on average (15 too low)."}, "Hall_coefficient_at_295_K_for_assumed_scattering_1e-10_m3_C": {"r²SCAN": {"equal_mean_free_paths": -0.272, "equal_relaxation_times": 0.641}, "PBEsol": {"equal_mean_free_paths": -0.282, "equal_relaxation_times": 0.618}, "LAK": {"equal_mean_free_paths": -0.272, "equal_relaxation_times": 0.625}, "HSE06": {"equal_mean_free_paths": -0.207, "equal_relaxation_times": 0.618}, "r²SCAN with spin–orbit coupling": {"equal_mean_free_paths": -0.325, "equal_relaxation_times": 0.619}}, "its_mean_for_equal_paths": {"sign": "All 5 methods with a value have it negative, though they share that assumption.", "range_across_methods_1e-10_m3_C": 0.118, "as_percent_of_their_mean_size": 43.0, "equal_times_give_the_opposite_sign_in": ["r²SCAN", "PBEsol", "LAK", "HSE06", "r²SCAN with spin–orbit coupling"]}, "by_band_in_r²SCAN_for_equal_paths": {"about": "The bands near the Fermi level, upwards in energy, but for those with next to no part. Two that a screw axis sticks together on a face of the zone count as one.", "bands": [{"percent_of_the_conductivity": 20.0, "part_of_the_mean_Hall_coefficient_1e-10_m3_C": 0.508}, {"percent_of_the_conductivity": 47.4, "part_of_the_mean_Hall_coefficient_1e-10_m3_C": 0.072}, {"percent_of_the_conductivity": 32.6, "part_of_the_mean_Hall_coefficient_1e-10_m3_C": -0.852}]}, "magnetoresistance": {"about": "The rise of the resistivity in a field, in % and to no finer than 0.001, for equal paths. It depends only on the field times the path. A mean is over fields and currents along x, y and z. These values have no lab check.", "transverse_mean": {"r²SCAN": {"100 T nm": 0.35, "1000 T nm": 16.0}, "PBEsol": {"100 T nm": 0.36, "1000 T nm": 16.0}, "LAK": {"100 T nm": 0.36, "1000 T nm": 16.0}, "HSE06": {"100 T nm": 0.36, "1000 T nm": 16.0}, "r²SCAN with spin–orbit coupling": {"100 T nm": 0.29, "1000 T nm": 15.0}}, "longitudinal_mean": {"r²SCAN": {"100 T nm": 0.21, "1000 T nm": 7.1}, "PBEsol": {"100 T nm": 0.21, "1000 T nm": 7.1}, "LAK": {"100 T nm": 0.2, "1000 T nm": 7.1}, "HSE06": {"100 T nm": 0.2, "1000 T nm": 6.9}, "r²SCAN with spin–orbit coupling": {"100 T nm": 0.15, "1000 T nm": 6.4}}}, "Fermi_surface": {"r²SCAN": {"rho_lambda_1e-16_ohm_m2": 8.61, "mean_speed_1e5_m_s": 10.0, "ballistic_conductance_1e15_S_m2": {"(001)": 0.902, "(110)": 0.856, "(111)": 0.851}}, "PBEsol": {"rho_lambda_1e-16_ohm_m2": 8.61, "mean_speed_1e5_m_s": 9.54, "ballistic_conductance_1e15_S_m2": {"(001)": 0.903, "(110)": 0.856, "(111)": 0.85}}, "LAK": {"rho_lambda_1e-16_ohm_m2": 8.59, "mean_speed_1e5_m_s": 10.3, "ballistic_conductance_1e15_S_m2": {"(001)": 0.905, "(110)": 0.859, "(111)": 0.853}}, "HSE06": {"rho_lambda_1e-16_ohm_m2": 8.5, "mean_speed_1e5_m_s": 11.2, "ballistic_conductance_1e15_S_m2": {"(001)": 0.915, "(110)": 0.867, "(111)": 0.866}}, "r²SCAN with spin–orbit coupling": {"rho_lambda_1e-16_ohm_m2": 8.96, "mean_speed_1e5_m_s": 9.75, "ballistic_conductance_1e15_S_m2": {"(001)": 0.862, "(110)": 0.825, "(111)": 0.824}}}, "at_0_K": {"Hall_coefficient_1e-10_m3_C": {"r²SCAN": {"equal_mean_free_paths": -0.266, "equal_relaxation_times": 0.639}}, "largest_change_of_a_component_with_finer_meshes_and_sheets_in_r²SCAN": {"equal_mean_free_paths": {"1e-10_m3_C": 0.0, "percent_of_the_largest_component": 0.1}, "equal_relaxation_times": {"1e-10_m3_C": 0.0, "percent_of_the_largest_component": 0.0}}}, "copper_calculated_likewise": {"Hall_coefficient_at_295_K_1e-10_m3_C": {"with_the_phonons'_scattering": {"r²SCAN": -0.399, "PBEsol": -0.389, "RPBE": -0.477}, "equal_mean_free_paths": {"r²SCAN": -0.357, "PBEsol": -0.358, "LAK": -0.35, "HSE06": -0.375}, "equal_relaxation_times": {"r²SCAN": -0.452, "PBEsol": -0.453, "LAK": -0.444, "HSE06": -0.472}}, "transverse_magnetoresistance_at_100_T_nm_percent": {"r²SCAN": 0.027, "PBEsol": 0.027, "LAK": 0.027, "HSE06": 0.028}}, "structure_in_r²SCAN": {"conventional_cell": {"lengths_A": [6.0133, 6.0133, 6.0133], "angles_deg": [90.0, 90.0, 90.0]}, "primitive_vectors_A": [[0.0, 3.0067, 3.0067], [3.0067, 0.0, 3.0067], [3.0067, 3.0067, 0.0]], "fractional_sites": [["Li", 0.0, 0.0, 0.0], ["Li", 0.25, 0.25, 0.25], ["Pt", 0.5, 0.5, 0.5], ["Ga", 0.75, 0.75, 0.75]]}, "notes_on_the_results": {"doubts": ["The mean Hall coefficient's sign depends on the scattering: r²SCAN's for equal paths is the opposite of that for equal times and the phonons' own scattering in r²SCAN, PBEsol and RPBE, and so may be wrong.", "In r²SCAN its bands' parts of the mean Hall coefficient for equal paths nearly cancel, so unequal scattering could change even its sign."]}, "run_times": ["r²SCAN relaxation of the crystal, with a search for lower electronic states, in our DFT code (4 atoms): 26 s on 32 vCPUs (AMD EPYC).", "r²SCAN Fermi sheets at 295 K, with their orbits in a magnetic field, in our DFT code (4 atoms): 79 s on 16 vCPUs (AMD EPYC).", "r²SCAN Fermi sheets at 0 K, with their orbits in a magnetic field, in our DFT code, 2 runs (4 atoms): 23 to 26 s each on 16 vCPUs (AMD EPYC, AMD EPYC 9755).", "PBEsol Fermi sheets at 295 K, with their orbits in a magnetic field, in our DFT code (4 atoms): 58 s on 16 vCPUs (Intel Xeon).", "LAK Fermi sheets at 295 K, with their orbits in a magnetic field, in our DFT code (4 atoms): 51 s on 16 vCPUs (AMD EPYC).", "HSE06 Fermi sheets at 295 K, with their orbits in a magnetic field, in our DFT code (4 atoms): 85 s on 16 vCPUs (AMD EPYC).", "r²SCAN with spin–orbit coupling Fermi sheets at 295 K, with their orbits in a magnetic field, in our DFT code (4 atoms): 79 s on 16 vCPUs (AMD EPYC 9755).", "r²SCAN phonons and their Hall coefficient, in our DFT code (4 atoms): 465 s on 32 vCPUs (AMD EPYC 9755).", "PBEsol relaxation of the crystal, with a search for lower electronic states, in our DFT code (4 atoms): 17 s on 32 vCPUs (AMD EPYC).", "PBEsol phonons and their Hall coefficient, in our DFT code (4 atoms): 862 s on 32 vCPUs (Intel Xeon).", "RPBE relaxation of the crystal, with a search for lower electronic states, in our DFT code (4 atoms): 28 s on 32 vCPUs (AMD EPYC 9755).", "RPBE phonons and their Hall coefficient, in our DFT code (4 atoms): 516 s on 32 vCPUs (Intel Xeon)."]}